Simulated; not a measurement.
{"material": "amorphous SiO₂/largely crystalline HfO₂ with an oxide layer of 75% U and 25% Yb", "family": "dipole layers between amorphous silica and largely crystalline hafnia", "design": {"dopant": "U", "codopant": "Yb", "share": 25}, "added_cations_1e14_per_cm2": {"U": 5.44, "Yb": 1.81}, "method": "Learned potentials made this structure. NEP89 quenched the two films, and PET-MAD relaxed them, and then, with every mass set to 25 u, melted the middle of the stack at 5000 K, held it at 3200 K for 4.5 ps, cooled it to 1400 K in 9 ps and then to 100 K, and relaxed it. r²SCAN in VASP at 420 eV (PAW, Γ point, dipole correction) then relaxed it for up to 12 steps, towards 0.12 eV/Å. Atoms tagged 0 stayed where the potentials put them, and those tagged 2 moved as one body. A threshold shift is the vacuum step of a blank, which is the same stack with a layer of HfO₂, less this stack's. The learned potential is poor for open 4f shells, so it melted Lu in place of Yb, and only the DFT relaxation tells the two apart. There Yb is trivalent, with its 4f electrons held in the core, so their levels are left out of the gap. Our DFT code has no PAW file of Eu, Gd or Yb with 4f in the core, so VASP calculated these cells. The undoped ones are our DFT code's.", "check_against_measurements": "This method missed its check: for six elements, differences between mean shifts were 0.32 V off, where 0.25 was allowed and predicting no change gives 0.44. That supports a large change's direction, and not its size. The other quantities are unchecked. No measured shift was compared for U. No measured shift was compared for Yb.", "limits": "There is no silicon channel, gate metal or fixed charge, and the layer was put at the interface by hand. The potentials have no explicit long-range electrostatics. PET-MAD's energies favour large dipoles more than r²SCAN's do, so it probably exaggerates differences between layers. The slab's free faces can set its gap. The melt's height is fixed by an assumed volume for each oxide, which the added thickness mostly repeats.", "note": "This is one small glass. Its step scatters from glass to glass by 0.6 to 1.2 V, depending on the layer, so only the mean of many is a prediction. A state's shares are of its weight inside VASP's PAW spheres, and another division would give other shares.", "zero_of_the_shifts": "The blank only adds HfO₂ to HfO₂, which should shift nothing, yet its vacuum step lies 0.26 ± 0.05 V from that of the stack with no layer, for an unknown cause. So the zero of these shifts is unsure by about that much, and those from the blank were mostly more negative than the measured ones. This layer's mean shift is negative from the blank and positive from the stack with no layer, so the calculation doesn't show which way it moves a threshold.", "threshold_shift_of_all_cells_V": {"mean": -0.079, "standard_error": 0.065, "cells": 127, "mean_from_the_stack_with_no_layer": 0.186}, "r2SCAN": {"vacuum_step_hafnia_less_silica_eV": -1.252, "slab_gap_eV": 1.481, "highest_filled_state_shares": {"O": 0.98, "Si": 0.01, "Hf": 0.0, "U": 0.0, "Yb": 0.01}, "lowest_empty_state_shares": {"O": 0.06, "Si": 0.0, "Hf": 0.01, "U": 0.93, "Yb": 0.0}, "threshold_shift_V": 0.106, "largest_force_left_eV_per_angstrom": 0.343, "dopants": {"U": {"effective_coordination_number": 4.14, "oxygen_bond_angstrom": 1.998, "share_of_its_oxygens_on_Si": 0.11, "share_of_its_oxygens_on_Hf": 0.71}, "Yb": {"effective_coordination_number": 5.11, "oxygen_bond_angstrom": 2.179, "share_of_its_oxygens_on_Si": 0.82, "share_of_its_oxygens_on_Hf": 0.27}}, "Si_O_Si_bridges": 43, "oxygens_on_one_Si": 10, "O_O_bonds": 0}, "structure_from_the_learned_potentials": {"cell_angstrom": [10.5, 10.5, 30.0], "elements": "O O O O O O O O O Si O O Si Si O Si Si Si O O O O O O O Si O O O O O Si O O O O O O O O O O Si Si Si O Si O O O Si O O O Si Si O O Si Si Si O Si O Si Si O O Si O Si Si O Hf O O Hf Hf Hf O O Hf Hf O O O O Hf O O O O Hf Hf Hf Hf Hf O O O O Hf Hf O O O Hf O Hf O O O Hf Hf O O Hf O O Hf O Hf O O O Hf Hf O O O O O O Hf O O O O O O O O O O O U O U U O O O U O O O O O U U Yb O O O O Yb O O O O O O O", "tags": "01101110110101000101001000100111001000011100110111111101000100000100111121112212122111121122111111222112222212221121222222121221111122122212111111111111111111111111111111111", "positions_angstrom": [[2.528, 2.356, 7.771], [3.547, 2.892, 15.323], [10.048, 0.132, 10.854], [9.384, 2.866, 5.498], [4.072, 4.465, 11.767], [10.349, 4.003, 11.95], [9.816, 9.153, 12.946], [5.701, 1.542, 8.156], [3.91, 2.293, 10.215], [2.492, 8.725, 9.348], [9.777, 0.232, 5.768], [1.391, 5.819, 10.934], [1.121, 2.605, 8.545], [0.119, 0.011, 12.397], [4.651, 5.591, 5.228], [5.046, 5.304, 8.383], [5.757, 1.38, 6.544], [10.235, 9.591, 9.631], [10.267, 6.33, 7.584], [1.385, 0.29, 18.706], [6.161, 8.542, 7.886], [0.676, 4.146, 8.388], [2.848, 8.296, 10.814], [8.3, 8.687, 6.216], [2.06, 7.514, 8.369], [2.782, 2.344, 6.152], [2.213, 2.609, 12.371], [6.246, 7.569, 5.443], [6.214, 5.723, 7.351], [9.7, 8.236, 10.379], [1.294, 9.795, 9.25], [10.382, 5.467, 11.218], [2.756, 3.814, 5.464], [6.211, 10.37, 6.069], [6.355, 1.842, 10.718], [10.495, 1.789, 7.704], [9.468, 9.701, 8.222], [2.093, 6.323, 6.059], [4.251, 1.66, 5.93], [3.881, 9.228, 8.654], [0.986, 2.314, 10.151], [5.83, 8.812, 10.4], [6.706, 8.83, 6.389], [8.045, 3.649, 6.085], [2.261, 3.092, 16.341], [4.603, 1.906, 12.708], [3.29, 5.213, 6.047], [9.315, 2.948, 16.873], [10.332, 1.626, 12.719], [4.791, 6.658, 9.31], [3.713, 2.944, 11.714], [5.584, 4.001, 9.19], [6.047, 10.249, 12.515], [5.96, 8.099, 19.868], [1.117, 7.121, 7.098], [6.134, 1.35, 12.27], [1.428, 1.684, 5.504], [7.371, 4.934, 5.256], [9.78, 4.975, 8.35], [0.675, 2.656, 11.727], [6.162, 5.963, 5.746], [6.855, 2.518, 6.108], [9.676, 9.382, 6.652], [8.59, 4.231, 7.525], [10.389, 1.69, 6.072], [5.141, 8.297, 9.068], [3.717, 4.89, 7.577], [0.492, 8.458, 6.406], [6.074, 8.712, 11.981], [9.402, 5.308, 9.89], [5.39, 2.405, 9.51], [9.156, 8.01, 11.909], [3.539, 8.992, 24.772], [5.697, 1.772, 20.592], [1.502, 8.166, 15.715], [0.676, 2.841, 18.401], [1.79, 2.591, 24.341], [1.79, 7.84, 24.339], [5.116, 6.507, 20.615], [7.041, 6.551, 24.708], [3.255, 5.204, 21.069], [3.539, 5.176, 23.241], [5.29, 7.839, 24.34], [1.637, 8.21, 19.048], [7.254, 0.339, 21.068], [4.636, 5.962, 15.468], [9.772, 6.27, 16.482], [0.043, 10.426, 23.24], [0.084, 5.375, 21.181], [4.006, 8.804, 17.594], [0.037, 3.741, 24.765], [5.288, 9.306, 22.952], [9.14, 1.678, 20.74], [0.004, 9.355, 19.511], [5.446, 10.162, 16.309], [10.484, 1.102, 17.402], [8.992, 6.49, 20.617], [5.718, 8.2, 15.521], [0.04, 6.552, 24.708], [3.541, 1.301, 24.714], [1.79, 4.055, 22.95], [10.415, 4.685, 17.572], [6.933, 4.357, 18.904], [8.792, 9.31, 22.948], [1.792, 1.329, 22.76], [8.793, 6.581, 22.754], [8.79, 2.589, 24.334], [0.041, 8.993, 24.765], [4.982, 2.676, 16.898], [7.037, 3.74, 24.761], [5.286, 1.327, 22.754], [7.041, 1.3, 24.705], [7.138, 9.554, 19.361], [1.728, 6.718, 20.558], [5.29, 6.578, 22.756], [8.2, 4.145, 14.667], [5.288, 2.59, 24.335], [8.789, 4.058, 22.946], [8.795, 1.33, 22.752], [0.039, 5.175, 23.239], [1.792, 6.577, 22.756], [7.04, 10.424, 23.239], [3.5, 7.72, 20.592], [3.54, 3.742, 24.767], [10.327, 0.035, 21.142], [7.039, 5.175, 23.239], [3.54, 10.424, 23.245], [8.689, 8.25, 19.491], [5.753, 2.638, 18.764], [3.116, 3.266, 17.756], [1.466, 1.653, 15.977], [8.904, 5.119, 19.008], [1.793, 9.304, 22.948], [8.791, 7.842, 24.336], [6.215, 1.466, 15.724], [3.54, 6.55, 24.711], [0.04, 1.3, 24.711], [5.287, 4.056, 22.945], [3.653, 2.475, 20.548], [7.04, 8.991, 24.765], [1.369, 5.272, 18.995], [6.957, 9.768, 17.46], [10.17, 9.492, 17.295], [1.589, 10.337, 12.975], [7.096, 5.653, 21.012], [8.295, 2.378, 15.058], [6.875, 6.118, 14.014], [6.953, 6.149, 15.774], [2.038, 3.393, 19.949], [7.045, 6.455, 17.545], [0.087, 7.84, 20.944], [1.278, 4.327, 16.12], [3.416, 9.579, 19.216], [9.134, 0.74, 15.527], [9.668, 6.521, 12.278], [0.356, 2.752, 20.867], [9.089, 0.668, 18.972], [5.306, 0.16, 19.549], [10.182, 8.186, 15.64], [3.966, 7.659, 14.74], [2.824, 1.051, 14.163], [7.463, 2.914, 20.464], [2.631, 6.902, 13.634], [3.923, 9.842, 14.766], [7.578, 8.129, 12.116], [3.254, 6.427, 11.603], [7.306, 1.911, 13.209], [8.383, 8.169, 15.307], [5.231, 5.237, 19.146], [3.169, 10.302, 20.921], [4.98, 7.764, 12.684], [6.592, 4.038, 16.821], [4.218, 0.837, 17.284]]}, "structure_after_r2SCAN": {"cell_angstrom": [10.5, 10.5, 30.0], "elements": "O O O O O O O O O Si O O Si Si O Si Si Si O O O O O O O Si O O O O O Si O O O O O O O O O O Si Si Si O Si O O O Si O O O Si Si O O Si Si Si O Si O Si Si O O Si O Si Si O Hf O O Hf Hf Hf O O Hf Hf O O O O Hf O O O O Hf Hf Hf Hf Hf O O O O Hf Hf O O O Hf O Hf O O O Hf Hf O O Hf O O Hf O Hf O O O Hf Hf O O O O O O Hf O O O O O O O O O O O U O U U O O O U O O O O O U U Yb O O O O Yb O O O O O O O", "tags": "01101110110101000101001000100111001000011100110111111101000100000100111121112212122111121122111111222112222212221121222222121221111122122212111111111111111111111111111111111", "positions_angstrom": [[2.528, 2.356, 7.771], [3.858, 2.708, 15.019], [9.988, 0.15, 10.82], [9.384, 2.866, 5.498], [4.162, 4.426, 11.755], [10.46, 4.006, 11.962], [9.865, 9.15, 12.892], [5.701, 1.542, 8.156], [3.951, 2.282, 10.18], [2.487, 8.731, 9.346], [9.777, 0.232, 5.768], [1.475, 5.76, 10.83], [1.121, 2.605, 8.545], [0.139, 0.022, 12.325], [4.651, 5.591, 5.228], [5.046, 5.304, 8.383], [5.757, 1.38, 6.544], [10.24, 9.602, 9.615], [10.267, 6.33, 7.584], [1.748, 0.062, 18.24], [6.161, 8.542, 7.886], [0.676, 4.146, 8.388], [2.836, 8.296, 10.813], [8.3, 8.687, 6.216], [2.06, 7.514, 8.369], [2.782, 2.344, 6.152], [2.301, 2.556, 12.337], [6.246, 7.569, 5.443], [6.214, 5.723, 7.351], [9.767, 8.222, 10.356], [1.3, 9.816, 9.252], [10.47, 5.445, 11.187], [2.756, 3.814, 5.464], [6.211, 10.37, 6.069], [6.441, 1.83, 10.632], [10.495, 1.789, 7.704], [9.468, 9.701, 8.222], [2.093, 6.323, 6.059], [4.251, 1.66, 5.93], [3.878, 9.236, 8.66], [1.009, 2.295, 10.145], [5.873, 8.87, 10.37], [6.706, 8.83, 6.389], [8.045, 3.649, 6.085], [2.574, 2.906, 16.024], [4.708, 1.822, 12.599], [3.29, 5.213, 6.047], [9.582, 2.809, 16.634], [10.388, 1.626, 12.701], [4.792, 6.667, 9.32], [3.789, 2.913, 11.684], [5.602, 4.015, 9.186], [6.304, 10.264, 12.49], [6.467, 7.863, 19.475], [1.117, 7.121, 7.098], [6.271, 1.369, 12.185], [1.428, 1.684, 5.504], [7.371, 4.934, 5.256], [9.78, 4.975, 8.35], [0.758, 2.65, 11.719], [6.162, 5.963, 5.746], [6.855, 2.518, 6.108], [9.676, 9.382, 6.652], [8.59, 4.231, 7.525], [10.389, 1.69, 6.072], [5.146, 8.319, 9.069], [3.717, 4.89, 7.577], [0.492, 8.458, 6.406], [6.172, 8.72, 11.934], [9.428, 5.297, 9.906], [5.427, 2.415, 9.484], [9.22, 7.978, 11.871], [3.93, 8.761, 24.269], [6.044, 1.53, 20.133], [1.906, 8.321, 15.362], [1.003, 2.645, 18.051], [2.181, 2.36, 23.839], [2.182, 7.61, 23.836], [5.536, 6.321, 20.126], [7.433, 6.32, 24.205], [3.63, 4.984, 20.588], [3.93, 4.946, 22.738], [5.681, 7.609, 23.837], [2.032, 8.026, 18.582], [7.63, 0.124, 20.595], [4.768, 5.902, 15.414], [10.616, 6.323, 16.381], [0.434, 10.196, 22.738], [0.504, 5.146, 20.682], [4.418, 8.552, 17.086], [0.429, 3.511, 24.262], [5.68, 9.076, 22.449], [9.482, 1.451, 20.286], [0.37, 9.13, 19.04], [5.845, 9.935, 15.91], [10.752, 0.943, 16.991], [9.381, 6.283, 20.146], [6.087, 8.015, 15.055], [0.432, 6.322, 24.205], [3.932, 1.071, 24.211], [2.182, 3.825, 22.447], [10.798, 4.512, 17.232], [7.307, 4.169, 18.481], [9.183, 9.08, 22.445], [2.183, 1.098, 22.257], [9.184, 6.351, 22.251], [9.181, 2.358, 23.832], [0.432, 8.763, 24.263], [5.266, 2.44, 16.547], [7.428, 3.509, 24.258], [5.678, 1.097, 22.251], [7.432, 1.07, 24.202], [7.558, 9.347, 18.911], [2.141, 6.548, 20.092], [5.681, 6.348, 22.253], [8.748, 4.268, 14.556], [5.679, 2.359, 23.832], [9.18, 3.828, 22.444], [9.187, 1.1, 22.249], [0.43, 4.945, 22.737], [2.184, 6.347, 22.253], [7.431, 10.193, 22.736], [3.92, 7.532, 20.047], [3.931, 3.512, 24.264], [10.699, -0.19, 20.652], [7.43, 4.945, 22.736], [3.931, 10.194, 22.742], [9.09, 8.026, 19.026], [6.082, 2.483, 18.364], [3.423, 3.04, 17.448], [1.778, 1.471, 15.667], [9.283, 4.914, 18.591], [2.184, 9.074, 22.445], [9.182, 7.612, 23.833], [6.574, 1.264, 15.396], [3.931, 6.32, 24.208], [0.431, 1.07, 24.208], [5.679, 3.826, 22.442], [4.006, 2.274, 20.116], [7.432, 8.761, 24.262], [1.807, 5.068, 18.574], [7.357, 9.537, 17.016], [10.472, 9.332, 16.822], [1.642, 10.307, 12.792], [7.483, 5.384, 20.503], [8.484, 2.413, 14.862], [6.699, 5.644, 13.554], [7.063, 5.873, 15.282], [2.375, 3.252, 19.614], [7.484, 6.132, 17.051], [0.483, 7.611, 20.456], [1.581, 4.113, 15.749], [3.747, 9.424, 18.694], [9.436, 0.748, 15.231], [9.82, 6.528, 12.271], [0.712, 2.496, 20.486], [9.418, 0.42, 18.536], [5.686, -0.083, 19.082], [10.578, 7.98, 15.238], [4.093, 7.575, 14.63], [3.044, 0.865, 13.919], [7.823, 2.674, 20.01], [2.791, 6.676, 13.542], [4.197, 9.682, 14.495], [7.636, 8.035, 12.068], [3.351, 6.384, 11.473], [7.404, 2.122, 13.048], [8.796, 7.583, 14.922], [5.624, 5.071, 18.646], [3.555, 10.107, 20.442], [5.014, 7.783, 12.57], [6.901, 3.736, 16.3], [4.562, 0.599, 16.891]]}, "run_times": ["melt and quench of 2 cells with the learned potential PET-MAD, 64 runs (173 atoms): 2,969 to 5,810 s each on 4 vCPUs (AMD EPYC, Intel Xeon).", "r²SCAN relaxation in VASP, 127 runs (173 atoms): 1,730 to 6,597 s each on 16 vCPUs (AMD EPYC, Intel Xeon).", "HSE06 single point in VASP, 4 runs (173 atoms): 1,782 to 3,195 s each on 16 vCPUs (AMD EPYC, Intel Xeon).", "r²SCAN relaxation in VASP, with no result as it passed its time limit: 24,004 s on 16 vCPUs (Intel Xeon)."]}